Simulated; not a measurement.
{"formula": "SiB3", "space_group": "Imma", "property": "point defect", "of": {"defect": "As on Si's site", "site": ["Si", "8i", 0.2315, 0.25, 0.5637]}, "method": {"name": "r²SCAN supercell at one k-point, searched from several starting structures in PBEsol, corrected for its size, and set against HSE06's band edges", "program": "VASP 6.6.1, with our DFT code for the band edges and the permittivity, and pydefect 0.10.1 for the correction", "known_error": "Twenty donors' levels were 0.15 eV from measured ones on average, but the seven deeper than 0.1 eV were 0.4 off and the worst 1.4; formation energies were 0.5 eV off for Schottky and Frenkel pairs, nearly all in halides, and a like calculation of neutral oxygen vacancies was 0.8 eV off."}, "notes": ["Only the nearest neighbours are listed, so longer bonds may be left out.", "The remaining notes are on the crystal's structure and ground state.", "The gap in r²SCAN is typically 20 to 30% too narrow, by our tests."], "caution": "Some of these results are doubtful; see the notes after them.", "structure": {"cell": {"a": 8.363, "b": 12.555, "c": 6.205}, "sites": [["Si", "8h", 0, 0.1545, 0.0025], ["Si", "8i", 0.2315, 0.25, 0.5637], ["B", "8h", 0, 0.0691, 0.7286], ["B", "8h", 0, 0.0744, 0.2764], ["B", "16j", 0.1107, 0.1126, 0.5027], ["B", "16j", 0.1749, 0.0016, 0.3447]], "relaxed_in": "r²SCAN", "starting_structure": "a calculated one from the Materials Project"}, "values": {"host_band_gap_eV": 2.18, "stable_charges": [1, 0], "transition_levels": [{"charges": "+1/0", "above_valence_band_eV": 1.92, "below_conduction_band_eV": 0.26}], "formation_energy_with_fermi_level_at_valence_band_top_eV": {"+1": -0.35, "0": 1.57}, "formation_energy_with_fermi_level_in_mid_gap_eV": 0.74, "growth_for_these_energies": {"favours_the_defect": "most", "chemical_potentials_from_elements_at_0_K_eV": {"As": -1.12, "Si": 0.0}, "in_equilibrium_with": ["elemental Si", "solid B₆As from the Materials Project"]}, "unpaired_electrons": {"+1": 0, "0": 1}}, "ground_state": {"method": "r²SCAN", "program": "our DFT code", "energy_above_hull_meV_per_atom": 0, "magnetic_order": "none"}, "notes_on_the_results": {"notes": ["Charges from +1 to −1 were calculated, in a supercell of 128 atoms whose images lie 10.4 Å apart. There, at one mean-value k-point, away from Γ, VASP relaxed ten defect structures with PBEsol, and then, with r²SCAN, the best at each charge that the defect held. A relaxation stops, often at its first step in the second functional, once it is predicted to gain under 4 meV more in the first or 8 meV in the second, and that gain is counted. One that runs out of steps may have up to 50 meV left. The size correction (after Kumagai and Oba) uses a static permittivity of 8.9 to 15.3 by axis. Of two sites it is on the one that is lowest at a charge of +1, by 0.49 eV in PBEsol. Its other charges were started only there, and on another site its levels may differ.", "Aligned by the mean electrostatic potential, HSE06's valence-band top lies 0.53 eV below r²SCAN's, and its conduction-band bottom 0.11 eV above r²SCAN's, whose gap is 1.54 eV with the supercell's settings. Unless it is said below, a deep level stays put while those edges move, so its depth changes by that edge's shift.", "At a charge of 0 the electron has a wide orbital made of the band's own states, so that electron's energy is counted from the conduction-band bottom, and moves with it from r²SCAN to HSE06.", "At a charge of +1, it has 2 B at 2.08 Å and 1 Si at 2.37 Å, where Si had 2 B at 2.03 Å and 1 Si at 2.33 Å. At a charge of 0, with one unpaired electron and 57% of the atoms' spin on three Si and one As, it has 2 B at 2.01 to 2.07 Å and 2 Si at 2.40 to 2.43 Å, where Si had 2 B at 2.03 Å and 2 Si at 2.33 to 2.58 Å.", "The following capture's numbers are only for information, and aren't settled, since a carrier has a wide orbital, which so small a cell confines. At a charge of 0 the defect can capture a hole from the valence-band top, which frees 1.92 eV. The atoms then move, by 2.5 amu^½ Å in mass-weighted distance, and give 0.45 eV to phonons, so the emission peaks at 1.47 eV. By the forces that set off that motion, the phonons' mean energy is 45 meV, and so the Huang–Rhys factor is 10. That makes the band 0.34 eV wide at half its height in the cold, and 0.40 eV at 300 K. The two states' parabolas cross 1.2 eV up, which is the classical barrier to capture without light. Any error in HSE06's gap passes into these energies.", "With the Fermi level at the valence-band top, the formation energy is 3.78 eV at a charge of −1. By these runs that charge is never stable, and in a larger cell the defect may not keep it.", "With the Fermi level less than 0.35 eV above the valence-band top its energy is below zero, so it would form until it had pushed the Fermi level back."]}, "run_times": {"this_property": ["Our DFT code, r²SCAN single point (32 atoms, 32 k-points): 9 s on 4 vCPUs (AMD EPYC).", "Our DFT code, HSE06 single point with band energies (32 atoms, 36 k-points, bands at 2 k-points): 71 s on 16 vCPUs (AMD EPYC).", "Our DFT code, r²SCAN single point with band energies (32 atoms, 75 k-points, bands at 4 k-points): 5 s on 16 vCPUs (AMD EPYC).", "Our DFT code, r²SCAN DFPT Γ-point phonons, permittivity and Born charges with their ground state (32 atoms, 72 k-points, further k-points of its own for the field's response): 85 s on 16 vCPUs (AMD EPYC).", "pydefect, finite-size charge corrections, 11 runs: 2 to 3 s each on 4 vCPUs, summing to 27 s.", "Its runs, timed or not, include those on the perfect crystal, and any on an element, but not those behind its hull of competing phases."]}}